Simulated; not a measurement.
{"formula": "AgAlSe2", "space_group": "I-42d", "property": "point defect", "of": {"defect": "Si on Al's site"}, "method": {"name": "HSE06 supercell at one k-point, with the atoms held where r²SCAN left them after a search in PBEsol, and corrected for its size", "program": "VASP 6.6.1, with our DFT code for the band gap and the permittivities, and pydefect 0.10.1 for the correction", "known_error": "Twenty donors' levels were 0.13 eV from measured ones on average, but the eight deeper than 0.1 eV were 0.3 off and the worst 1.2."}, "notes": ["Charges from +1 to −1 were calculated, in a supercell of 48 atoms whose images lie 11.0 Å apart. There, at one k-point, VASP relaxed nine defect structures with PBEsol, and then, with r²SCAN, the best at each charge that the defect held. A relaxation stops, often at its first step in the second functional, once it is predicted to gain under 4 meV more in the first or 8 meV in the second, and that gain is counted. One that runs out of steps may have up to 50 meV left. The size correction (after Kumagai and Oba) uses a static permittivity of 8.2 to 8.6 by axis.", "Only the nearest neighbours are listed, so longer bonds may be left out.", "The remaining notes are on the crystal's structure and ground state.", "r²SCAN puts Cu's and Ag's filled d levels too high, so such a compound's gap is typically 0.6 to 1.1 eV too narrow, and can close."], "caution": "Some of these results are doubtful; see the notes after them.", "structure": {"cell": {"a": 6.001, "c": 10.935}, "sites": [["Ag", "4a", 0, 0, 0], ["Al", "4b", 0, 0, 0.5], ["Se", "8d", 0.2875, 0.25, 0.125]], "relaxed_in": "r²SCAN", "starting_structure": "a measured one from the Crystallography Open Database"}, "values": {"host_band_gap_eV": 2.31, "stable_charges": null, "transition_levels": [{"charges": "+1/-1", "above_valence_band_eV": null, "below_conduction_band_eV": null}]}, "ground_state": {"method": "r²SCAN", "program": "our DFT code", "energy_above_hull_meV_per_atom": 0, "magnetic_order": "none"}, "notes_on_the_results": {"notes": ["VASP then ran HSE06 on three of the defect's structures and on the perfect cell, with the atoms held. Those are the states that were stable in r²SCAN or might become so, and the hybrid hasn't tested any other charge. The valence-band top is the perfect cell's highest level, moved by r²SCAN's step from its k-point to the true top, and the gap of 2.3 eV is HSE06's by our DFT code.", "As the Fermi level rises through the gap, the defect's charge seems to go from +1 to −1. (+1/−1) isn't settled: at a charge of 0, the search for a trapped electron found only one that has at most a quarter of its orbital on any one atom, and whose depth this method can't give. Such a carrier can still be a small polaron that one atom shares with its neighbours. By r²SCAN or r²SCAN+rVV10, with the self-interaction taken out, most that we examined had over two thirds of their orbital on seven atoms. Whatever that state's energy, the charges +1 and −1 cross 2.21 eV above the valence-band top and 0.09 eV below the conduction-band bottom, so the donor level is at least that deep. The charge of −1 may not be stable at all, since the state at a charge of 0 may lie lower.", "Counting from the valence-band top, the study from r²SCAN's energies, in the same gap, has (+1/−1) at 2.09 eV.", "At a charge of +1, it has 4 Se at 2.31 Å, where Al had 4 Se at 2.40 Å. At a charge of −1, it has 3 Se at 2.46 Å and 2 Ag at 2.73 to 2.87 Å, where Al had 4 Se at 2.40 Å, and lies 1.7 Å off the site.", "These further numbers aren't settled. By HSE06's own states, at +1, 0 and −1, (+1/0) lies 0.04 eV inside the conduction band."]}, "run_times": {"this_property": ["Our DFT code, r²SCAN single point (8 atoms, 75 k-points): 19 s on 4 vCPUs (Intel Xeon).", "Our DFT code, HSE06 single point with band energies (8 atoms, 75 k-points, bands at 2 k-points): 33 s on 16 vCPUs (Intel Xeon).", "Our DFT code, r²SCAN single point with band energies (8 atoms, 5×5×5 k-mesh, bands at 4 k-points): 10 s on 4 vCPUs (Intel Xeon).", "Our DFT code, r²SCAN DFPT Γ-point phonons, permittivity and Born charges with their ground state (8 atoms, 75 k-points, 672-point k-mesh for the field's response in a reduced basis): 12 min on 16 vCPUs (Intel Xeon).", "pydefect, finite-size charge corrections, 16 runs: 2 to 3 s each on 4 vCPUs (AMD EPYC), summing to 38 s.", "Its runs, timed or not, include those on the perfect crystal, and the semilocal search for the defect's structures."]}}